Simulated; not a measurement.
{"formula": "Ca4Bi2O", "space_group": "I4/mmm", "property": "Seebeck coefficient against doping and temperature", "of": {"carriers": "electrons"}, "method": {"name": "Boltzmann equation at a constant relaxation time, on HSE06's bands with spin–orbit coupling, as our own script fitted them to its levels and r²SCAN's", "program": "The DFT code and BoltzTraP2 26.3.1", "known_error": "In our tests on 16 doped crystals with gaps under 1 eV in r²SCAN, it missed 66 measured coefficients by 20 μV/K in the median, and nine in ten by under 70. Our checks add no k-points between the lines that a note describes, so a value can occasionally be off by several times what they show, above all where many bands cross near an edge, as in a supercell."}, "notes": ["Each mass is that of one parabolic band with as many electrons and the same conductivity or Seebeck coefficient. Those are of the electrons alone, and count the undoped crystal's own among them.", "The values without an axis are for grains of all orientations side by side.", "While one sign of carrier conducts, the coefficient depends on how the relaxation time changes with energy, and not on its length. The second set of values has scattering in proportion to the density of states, which in doped crystals missed measurements by more, nearly always falling short, and sometimes had the wrong sign.", "Doping only moves the Fermi level in the static crystal's bands, which is crude at 10²¹ per cm³. Phonon drag and polarons are left out, and whether the crystal can be so doped or so heated isn't calculated.", "The remaining notes are on the crystal's structure and ground state.", "Without spin–orbit coupling, the gap in r²SCAN+rVV10 of a compound of Pb, Bi or Po can be far wider than the real one, as it is in PbTe and Bi₂Te₃.", "With spin–orbit coupling a gap in r²SCAN+rVV10 is usually too narrow, so it needn't be nearer the real one than the gap without."], "caution": "Some of these results are doubtful; see the notes after them.", "structure": {"cell": {"a": 4.716, "c": 16.418}, "sites": [["Ca", "4c", 0, 0.5, 0], ["Ca", "4e", 0, 0, 0.1631], ["Bi", "4e", 0, 0, 0.3594], ["O", "2a", 0, 0, 0]], "relaxed_in": "r²SCAN+rVV10", "starting_structure": "a calculated one from the Materials Project"}, "values": {"net_doping_per_cm3": [1e+18, 1e+19, 1e+20, 1e+21], "seebeck_coefficient_microvolt_per_K": {"300 K": [-338, -158, -42, null], "600 K": [-436, -244, -103, null], "900 K": [-489, -318, -164, null]}, "seebeck_coefficient_with_scattering_by_density_of_states_microvolt_per_K": {"300 K": [-285, -109, 3, null], "600 K": [-371, -180, -27, null], "900 K": [-412, -232, -65, null]}, "seebeck_coefficient_by_axis_microvolt_per_K": {"a": {"300 K": [-337, -156, -39, null], "600 K": [-433, -242, -101, null], "900 K": [-490, -316, -164, null]}, "c": {"300 K": [-350, -171, -59, null], "600 K": [-459, -268, -117, null], "900 K": [-480, -335, -168, null]}}, "conductivity_over_relaxation_time_1e18_per_ohm_m_s": {"300 K": [0.11, 1.0, 7.2, null], "600 K": [0.092, 0.89, 6.7, null], "900 K": [0.08, 0.76, 6.4, null]}, "conductivity_over_relaxation_time_by_axis_1e18_per_ohm_m_s": {"a": {"300 K": [0.15, 1.4, 9.4, null], "600 K": [0.12, 1.2, 8.8, null], "900 K": [0.11, 1.0, 8.4, null]}, "c": {"300 K": [0.028, 0.28, 2.7, null], "600 K": [0.027, 0.27, 2.6, null], "900 K": [0.027, 0.26, 2.4, null]}}, "undoped_seebeck_coefficient_microvolt_per_K": {"600 K": 21, "900 K": 38}, "undoped_seebeck_coefficient_with_scattering_by_density_of_states_microvolt_per_K": {"600 K": -154, "900 K": -68}, "undoped_seebeck_coefficient_by_axis_microvolt_per_K": {"a": {"600 K": -68, "900 K": -26}, "c": {"600 K": 436, "900 K": 314}}, "undoped_conductivity_over_relaxation_time_1e18_per_ohm_m_s": {"600 K": 0.00063, "900 K": 0.019}, "undoped_conductivity_over_relaxation_time_by_axis_1e18_per_ohm_m_s": {"a": {"600 K": 0.00078, "900 K": 0.024}, "c": {"600 K": 0.00034, "900 K": 0.011}}, "undoped_carriers_of_each_sign_per_cm3": {"600 K": 3400000000000000.0, "900 K": 1.2e+17}, "fermi_level_above_the_conduction_band_bottom_eV": {"300 K": [-0.04, 0.04, 0.21, null], "600 K": [-0.13, -0.01, 0.19, null], "900 K": [-0.26, -0.08, 0.15, null]}, "conductivity_mass_in_electron_masses": {"300 K": [0.26, 0.27, 0.39, null], "600 K": [0.31, 0.32, 0.42, null], "900 K": [0.36, 0.37, 0.44, null]}, "seebeck_mass_in_electron_masses": {"300 K": [0.3, 0.3, 0.3, null], "600 K": [0.32, 0.32, 0.4, null], "900 K": [0.38, 0.39, 0.5, null]}, "highest_power_factor_over_relaxation_time_1e10_W_per_m_K2_s": {"300 K": 5.8, "600 K": 20, "900 K": 38}, "doping_at_that_power_factor_per_cm3": {"300 K": 5e+20, "600 K": 7e+20, "900 K": 8e+20}, "seebeck_coefficient_at_that_power_factor_microvolt_per_K": {"300 K": -45, "600 K": -71, "900 K": -96}, "with_a_coefficient_of_at_least_100_microvolt_per_K": {"highest_power_factor_over_relaxation_time_1e10_W_per_m_K2_s": {"300 K": 2.6, "600 K": 7.2, "900 K": 37}, "doping_at_that_power_factor_per_cm3": {"300 K": 1e+19, "600 K": 1e+20, "900 K": 7e+20}, "seebeck_coefficient_at_that_power_factor_microvolt_per_K": {"300 K": -132, "600 K": -101, "900 K": -101}}, "gap_of_these_bands_eV": 0.87}, "ground_state": {"method": "r²SCAN+rVV10", "program": "dft", "energy_above_hull_meV_per_atom": 0, "magnetic_order": "none"}, "notes_on_the_results": {"notes": ["The bands are r²SCAN's, corrected by a fit to HSE06's own levels at 46 k-points. Near the edges the fit misses a point that is left out of it by about 7 meV, on average.", "The bands have a gap of 0.87 eV, against a gap of 0.65 eV in r²SCAN with spin–orbit coupling.", "Within 0.3 eV of their bottom, the conduction bands have minima at the zone-boundary point k = (0, 0, 1) (one valley). Here k is in the reciprocal axes of the conventional cell. Valleys with a barrier of under 15 meV between them count as one. Where two bands cross, the interpolation can make the crossing look like a valley.", "The sums count the calculated bands' states within 1.2 eV of the band edges, with BoltzTraP2's limit on the Fermi function's argument (fd._FD_XMAX) set to 60. For the second set, our script finds the mean squared velocity at each energy in bins of 0.005 meV, on up to eight randomly shifted k-meshes.", "BoltzTraP2 interpolated the bands from 280 k-points that symmetry leaves distinct, and misses further points near the edges by about 1 meV. The crystal's lattice planes lie up to 8.2 Å apart, so each k-point near a band edge was put on a line of 12 across the zone, at right angles to those planes. As a check, the sums were repeated with lines of half as many, and with a Fourier series that is smoother from one line to the next, each time with other random shifts. That changes the given tables of Seebeck coefficients and conductivities by 1% or less, with a coefficient's size taken as at least 86 μV/K and at most 500.", "The undoped crystal's own electrons and holes change the coefficient by 10 μV/K or more up to 10¹⁸ per cm³ at 900 K, and the second set's often at heavier doping and lower temperature too. Those values hang on the gap, and on giving electrons and holes the same relaxation time.", "The undoped values hang on the gap, and the coefficient above all on the assumption that electrons and holes have the same relaxation time. At 600 and 900 K the two sets disagree even in its sign, so the bands alone don't settle it. At 600 K they hold only for a perfect crystal, since a real one's defects can outnumber so few carriers. At 300 K so few carriers cross the gap that they aren't given.", "A null Seebeck coefficient at one doping is where the Fermi level would lie over 0.5 eV beyond the gap, which wasn't calculated.", "The highest power factor is sought among the dopings of 10¹⁷ to 10²¹ per cm³ that give the coefficient the carriers' own sign, and leave the Fermi level within 0.5 eV of the gap. At 600 K it is still rising at one of those limits. At 300, 600 and 900 K its coefficient is under 100 μV/K in size, so the carriers' own conduction of heat would leave a poor thermoelectric."]}, "run_times": {"this_property": ["r²SCAN single point, 2 runs (7 atoms): 7 s (75 k-points) and 9 s (243 k-points) on 4 vCPUs (Intel Xeon).", "r²SCAN single point with band energies, 3 runs (7 atoms, 75 k-points): from 6 s (bands at 6 k-points) to 10 s (bands at 39 k-points) on 4 vCPUs (Intel Xeon), summing to 23 s.", "r²SCAN+SOC single point with band energies, 5 runs (7 atoms, 75 k-points): from 11 s (bands at 23 k-points) to 2.3 min (bands at 165 k-points) on 16 vCPUs, summing to 3.3 min.", "r²SCAN+SOC single point with band energies, 2 runs (7 atoms, 75 k-points): 54 s (bands at 12 k-points) and 82 s (bands at 8 k-points) on 4 vCPUs (Intel Xeon).", "Gaussian-process model of a hybrid's correction to the bands, 3 runs: 1 to 2 s each on 4 vCPUs (AMD EPYC), summing to 4 s.", "HSE06+SOC single point with band energies, 2 runs (7 atoms, 32 k-points, light settings): 28 min (bands at 21 k-points) and 30 min (bands at 17 k-points) on 16 vCPUs (AMD EPYC).", "BoltzTraP2, band interpolation and Boltzmann transport, 3 runs (7 atoms, 7 bands): from 13 s (280 irreducible k-points) to 20 s (228 irreducible k-points) on 4 vCPUs (AMD EPYC), summing to 53 s.", "BoltzTraP2, band interpolation and search for valleys (7 atoms, 7 bands, 121 irreducible k-points): 9 s on 4 vCPUs (AMD EPYC).", "Together these used 17 vCPU-hours."]}}